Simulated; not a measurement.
{"formula": "C6H4CuN4O2", "space_group": "P2_1/c", "property": "magnetic ground state among collinear orders", "method": {"name": "r²SCAN+rVV10", "program": "dft", "known_error": "On insulators without a U in our tests, it told rightly whether a magnet has a net moment or is an antiferromagnet in 124 of 135, missed measured ordered moments by 0.4 μB on average, and gave an order to 9 of 22 that really have none. Its competing phases and elements may have used any of our builds. Put on one zero, their energies agreed within 0.13 meV per atom in nine of ten, but about one magnetic run in fifty ended in another state."}, "notes": ["The moments are spins alone, and a site's is that within a sphere whose radius is about 0.4 of its atom's shortest bond.", "A label such as O2 counts that element's sites, in the structure's order.", "r²SCAN makes azides too stable beside N₂. So an azide can seem stable though the real one would release energy by giving off N₂.", "Without a U, the gap in r²SCAN+rVV10 of a compound with moments on an open d shell can be several times too narrow."], "caution": "Some of these results are doubtful; see the notes after them.", "values": {"magnetic_order": "antiferromagnetic", "kind_of_order_is_decided_in_this_method": false, "net_moment_μB_per_formula_unit": 0.0, "site_moments_μB": {"Cu": [0.63, -0.63], "O2": [0.06, -0.06], "N1": [0.06, -0.06], "N2": [0.05, -0.05], "N4": [0.04, -0.04]}, "list_of_orders": [{"order": "the ground state's order (spins opposed in none of the Cu–Cu pairs at 3.10 Å, none at 4.44 Å and all at 7.27 Å)", "energy_meV_per_magnetic_atom": -0.2}, {"order": "spins opposed in none of the Cu–Cu pairs at 3.10 Å, none at 4.44 Å and half at 7.27 Å", "energy_meV_per_magnetic_atom": -0.1}, {"order": "spins opposed in none of the Cu–Cu pairs at 3.10 Å, all at 4.44 Å and none at 7.27 Å", "energy_meV_per_magnetic_atom": -0.1}, {"order": "spins opposed in none of the Cu–Cu pairs at 3.10 Å, all at 4.44 Å and half at 7.27 Å", "energy_meV_per_magnetic_atom": 0.0}, {"order": "parallel spins", "energy_meV_per_magnetic_atom": 0}, {"order": "spins opposed in all of the Cu–Cu pairs at 3.10 Å, all at 4.44 Å and all at 7.27 Å", "energy_meV_per_magnetic_atom": 6.3}]}, "structure": {"cell": {"a": 4.813, "b": 13.8, "c": 11.606, "beta": 114.17}, "sites": [["Cu", "4e", 0.0845, 0.091, 0.4426], ["C", "4e", 0.0078, 0.6581, 0.471], ["C", "4e", 0.1774, 0.0842, 0.1008], ["C", "4e", 0.1903, 0.0675, 0.2203], ["C", "4e", 0.1549, 0.6903, 0.3012], ["C", "4e", 0.1798, 0.7115, 0.4221], ["C", "4e", 0.3845, 0.7092, 0.9986], ["O", "4e", 0.3327, 0.6723, 0.0857], ["O", "4e", 0.4002, 0.1852, 0.5329], ["N", "4e", 0.0296, 0.1204, 0.2686], ["N", "4e", 0.1043, 0.041, 0.6073], ["N", "4e", 0.2089, 0.0791, 0.7095], ["N", "4e", 0.3075, 0.114, 0.8079], ["H", "4e", 0.0223, 0.6738, 0.5646], ["H", "4e", 0.3111, 0.04, 0.0655], ["H", "4e", 0.3338, 0.0117, 0.2814], ["H", "4e", 0.2845, 0.7295, 0.259]], "relaxed_in": "r²SCAN+rVV10", "starting_structure": "a measured one from the Crystallography Open Database"}, "ground_state": {"method": "r²SCAN+rVV10", "program": "dft", "energy_above_hull_meV_per_atom": 313}, "notes_on_the_results": {"notes": ["By their coarse meshes of k-points, the list's energies can be several meV off.", "The magnetic order is undecided, since the lowest states are too close to rank with confidence. One of them has a net moment of 1.0 μB per formula unit, and the values are for another. Spins are parallel out to 6.77 Å, and opposed in all of the Cu–Cu pairs at 7.27 Å and in all at 7.30 Å. The spins form (010) layers 2.5 to 4.4 Å apart, two up and two down.", "This is the lowest state found from 15 collinear starts. The list's distances and energies, per Cu, are from rougher runs with fewer k-points, on the structure relaxed from parallel spins. With the full k-points, and relaxed only where that promised a gain, this state lies 0.1 meV per Cu below parallel spins. Relaxing this order promised next to no gain, so its structure is the one to which the parallel start relaxed. The gap depends on the order: in r²SCAN+rVV10 and on the same k-points, another state, with a net moment of 1.0 μB per formula unit, has a gap that is 0.06 eV narrower. The list leaves out further states, from +0.1 up."]}}